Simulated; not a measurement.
{"formula": "B6P", "space_group": "R-3m", "property": "relaxed structure and ground state", "method": {"name": "revPBE+D3", "program": "dft", "in_general": "The crystal is relaxed with density functional theory in a plane-wave PAW code, using revPBE+D3, with spin. That is revPBE, a GGA functional, with the D3(BJ) correction for dispersion forces. DFT starts from a learned potential's guess (PET-MAD or PET-OMat) where that lies near the starting structure, and from the starting structure too where the guess goes far. A few collinear magnetic orders are tried wherever a moment survives, and the relaxation keeps the starting symmetry unless such an order lowers it. All this is at 0 K, for perfectly ordered crystals, without zero-point energy, spin–orbit coupling or a Hubbard U."}, "values": {"volume_Å3_per_atom": 8.51, "density_g_per_cm3": 2.67, "formation_energy_eV_per_atom": -0.299, "band_gap_eV": 2.47, "least_direct_gap_eV": 2.51, "magnetic_order": "none"}, "structure": {"cell": {"a": 5.938, "c": 11.703}, "sites": [["B", "18h", 0.1043, 0.8957, 0.3819], ["B", "18h", 0.1558, 0.8442, 0.5284], ["P", "6c", 0, 0, 0.0951]], "relaxed_in": "revPBE+D3", "starting_structure": "a calculated one from the Materials Project", "before_relaxation": {"space_group": "R-3m", "cell": {"a": 5.979, "c": 11.828}, "sites": [["B", "18h", 0.1046, 0.8954, 0.3826], ["B", "18h", 0.1556, 0.8444, 0.5285], ["P", "6c", 0, 0, 0.0947]]}}, "notes_on_the_results": {"notes": ["Relaxed B₆P: space group R-3m, 14 atoms in the primitive cell, 8.51 Å³ per atom, 2.67 g/cm³", "Neighbours: B1 has 6 B at 1.71 to 1.86 Å. B2 has 5 B (2 at 1.73, 2 at 1.76 and 1 at 1.79 Å) and 1 P at 1.89 Å. P has 3 B at 1.89 Å and 1 P at 2.23 Å.", "Formation energy: −0.299 eV per atom, from α-rhombohedral B (space group R-3m) and black P (space group Cmce; measured enthalpies usually start from red P or else from white P, which lies higher).", "Magnetism: no moments survive from a start with parallel spins.", "Band gap (revPBE+D3): 2.47 eV, indirect, from a point near k = (0.25, 0, 0.23) to the zone-boundary point k = (0.5, 0, 0.5). The least direct gap is 2.51 eV, at the zone-boundary point k = (0.5, 0, 0.5). Here k is in the reciprocal axes of the conventional cell."]}, "run_times": {"this_calculation": ["revPBE+D3 single point, 2 runs (14 atoms): 3 s (80 k-points, spin-polarised) and 3 s (7×7×7 k-mesh) on 4 vCPUs (AMD EPYC).", "revPBE+D3 relaxation (14 atoms, 80 k-points, 7 steps): 5 s on 4 vCPUs (AMD EPYC).", "revPBE+D3 single point with band energies, 3 runs (14 atoms, 80 k-points): from 3 s (bands at 12 k-points) to 4 s (bands at 45 k-points) on 4 vCPUs (AMD EPYC), summing to 11 s.", "s-dftd3, D3 dispersion energies at several volumes (14 atoms): 1 s on 4 vCPUs (AMD EPYC).", "Together these used 92 vCPU-seconds."]}}